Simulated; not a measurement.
{"formula": "ZrTi2Ga4", "space_group": "I4/mmm", "property": "phonon-limited electrical resistivity", "method": {"name": "Harmonic phonons and their coupling to the electrons by linear response in r²SCAN, without spin–orbit coupling, and then the Boltzmann equation, whose result our own script scales to the converged plasma energy", "program": "dft", "known_error": "In our tests it gave 0.35 to 1.6 times the measured resistivities of 37 compounds, and typically 0.85 times."}, "notes": ["The mesh of phonons stands for a supercell 16 Å wide. The electrons' smearing of 0.4 eV, with which the phonons were calculated, can hide a weak charge-density wave. For the sums over the Fermi surface, the phonons and their coupling were interpolated onto a much denser mesh.", "The resistivity that is given without an axis is the inverse of the conductivity's mean over directions, the mean free path is a mean too, and the plasma energy a root mean square.", "Spin fluctuations are left out, and if they are strong here they would add to the resistivity.", "In our tests on 20 superconductors, λ in r²SCAN was typically 1.5 times the value inferred from experiment."], "caution": "Some of these results are doubtful; see the notes after them.", "values": {"resistivity_300K_microohm_cm": 35, "resistivity_by_axis_300K_microohm_cm": {"a": 50, "c": 22}, "resistivity_rise_300K_percent_per_K": 0.37, "resistivity_77K_microohm_cm": 5.6, "resistivity_of_8nm_wire_along_best_of_three_axes_300K_microohm_cm": 29, "current_weighted_mean_free_path_300K_nm": 4.1, "drude_lifetime_300K_fs": 8.9, "electronic_thermal_conductivity_by_wiedemann_franz_300K_W_per_m_K": 21, "plasma_energy_eV": 3.9, "plasma_energy_by_axis_eV": {"a": 3.3, "c": 5.0}, "root_mean_square_fermi_speed_1e6_m_per_s": 0.4, "states_of_both_spins_at_fermi_level_per_eV_per_atom": 0.6, "electron_phonon_coupling_lambda": 0.44, "transport_electron_phonon_coupling": 0.48, "phonon_energy_below_which_half_of_the_transport_coupling_lies_meV": 13, "phonon_energy_below_which_half_of_the_resistivity_at_77K_lies_meV": 12}, "structure": {"cell": {"a": 6.524, "c": 5.438}, "sites": [["Zr", "2a", 0, 0, 0], ["Ti", "4d", 0, 0.5, 0.25], ["Ga", "8h", 0.3051, 0.3051, 0]], "relaxed_in": "r²SCAN", "starting_structure": "a calculated one from the Materials Project"}, "ground_state": {"method": "r²SCAN", "program": "dft", "energy_above_hull_meV_per_atom": 0, "magnetic_order": "none"}, "notes_on_the_results": {"notes": ["In μΩ cm, the resistivity is 1207 times the transport coupling, λ_tr, over the square of the plasma energy in eV, times 0.95 for how fully 300 K excites the phonons, and times 0.99 for the rest: the current favours the states that scatter least, and the bands change within kT of the Fermi level. The rise with temperature and the value at 77 K are by Ziman's formula, which at 77 K lay 10 to 80% above the full Boltzmann equation in our tests.", "The wire is a square one along c, the best of three directions at right angles, whose walls scatter every electron diffusely. Wires in other directions may differ: in our two tests on cubic metals, they gave up to 7% more in NiAl, and about twice as much in ReO₃.", "The mean free path isn't scaled to the converged plasma energy, and its convergence with the mesh for the Fermi surface wasn't checked. With an eighth of the points on the mesh for the Fermi surface, the resistivity comes out 3% lower, and changes by up to 5% along single directions, and the wire's differs by 17%. That is usually mostly the coarser mesh's own error, and no error bar. The full mesh's density of states is within 3% of the converged one. The phonons' own mesh wasn't refined. The phonons were calculated directly at none of the wavevectors that would double the primitive cell, so an instability there could be missed."]}, "run_times": {"this_property": ["r²SCAN single point, 2 runs (7 atoms): 10 s (5×5×5 k-mesh) and 15 s (9×9×9 k-mesh) on 4 vCPUs (AMD EPYC).", "r²SCAN relaxation (7 atoms, 7×7×7 k-mesh, 5 steps): 11 s on 4 vCPUs (AMD EPYC).", "r²SCAN DFPT electron–phonon coupling with its ground state, Boltzmann resistivity and Eliashberg equations (7 atoms, 6×6×6 k-mesh, 3×3×3 q-mesh, 16×16×16 fine k- and q-mesh): 49 min on 60 vCPUs (Intel Xeon).", "Together these used 49 vCPU-hours."]}}